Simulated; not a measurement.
{"formula": "GdY(PO4)2", "space_group": "I-4m2", "property": "band gap", "method": {"name": "HSE06, without phonons or spin–orbit coupling", "program": "dft", "known_error": "In our tests on 19 crystals other than halides to which it gave over 6 eV, HSE06 missed the measured gap, mostly an edge of absorption, by 0.65 eV on average, and was usually too narrow."}, "notes": ["The least direct gap is taken within one spin.", "HSE06 with spin–orbit coupling isn't set up here for magnets.", "Coordinates of k are in the reciprocal axes of the conventional cell.", "The remaining notes are on the crystal's structure and ground state.", "r²SCAN can choose the wrong magnetic order, or give one to a crystal that really has none."], "caution": "The crystal's structure or ground state is in some doubt; see the notes after the results.", "structure": {"cell": {"a": 6.947, "c": 6.063}, "sites": [["Gd", "2a", 0, 0, 0], ["Y", "2c", 0, 0.5, 0.25], ["P", "2b", 0, 0, 0.5], ["P", "2d", 0, 0.5, 0.75], ["O", "8i", 0.1749, 0, 0.6568], ["O", "8i", 0.3271, 0, 0.0909]], "relaxed_in": "r²SCAN", "starting_structure": "a guess, made by putting other elements into another crystal's structure, and relaxing or resizing it with learned potentials"}, "values": {"band_gap_eV": 7.75, "gap_type": "indirect", "valence_top_at": "Γ", "conduction_bottom_at": "zone-boundary point k = (0.5, 0.5, 0)", "least_direct_gap_eV": 7.84, "least_direct_gap_at": "Γ", "band_gap_with_spin_orbit_eV": null}, "ground_state": {"method": "r²SCAN", "program": "dft", "energy_above_hull_meV_per_atom": 2, "band_gap_eV": 5.19, "magnetic_order": "ferromagnetic", "kind_of_order_is_decided_in_this_method": false}, "notes_on_the_results": {"notes": ["Both edges belong to the majority spin.", "The remaining notes are on the crystal's structure and ground state.", "The magnetic order is undecided, since the lowest states are too close to rank with confidence."]}, "run_times": {"this_property": ["HSE06 single point with band energies (12 atoms, 32 k-points, bands at 2 k-points, spin-polarised): 48 s on 16 vCPUs (Intel Xeon)."]}}